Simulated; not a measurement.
{"formula": "CaMgB14", "space_group": "Imma", "property": "point defect", "of": {"defect": "interstitial H"}, "method": {"name": "DD-RSH-CAM supercell at one k-point, with the atoms held where r²SCAN left them after a search in PBEsol, and corrected for its size", "program": "VASP 6.6.1, with our DFT code for the band gap and the permittivities, and pydefect 0.10.1 for the correction", "known_error": "Hydrogen's levels were 0.13 eV from measured ones on average in eight semiconductors."}, "notes": ["Charges from +1 to −1 were calculated, in a supercell of 128 atoms whose images lie 10.2 Å apart. There, at one mean-value k-point, away from Γ, VASP relaxed twelve defect structures with PBEsol, and then, with r²SCAN, the best at each charge that the defect held. A relaxation stops, often at its first step in the second functional, once it is predicted to gain under 4 meV more in the first or 8 meV in the second, and that gain is counted. One that runs out of steps may have up to 50 meV left. The size correction (after Kumagai and Oba) uses a static permittivity of 11.5 to 12.6 by axis.", "Only its likeliest places were calculated, so a lower one may have been missed. Only the nearest neighbours are listed, so longer bonds may be left out.", "A shallow level's depth isn't the hybrid's own, since the model takes its mass and permittivity from the study in r²SCAN.", "The remaining notes are on the crystal's structure and ground state.", "The gap in r²SCAN is typically 20 to 30% too narrow, by our tests."], "caution": "Some of these results are doubtful; see the notes after them.", "values": {"host_band_gap_eV": 1.81, "stable_charges": [1, 0], "transition_levels": [{"charges": "+1/0", "above_valence_band_eV": 1.78, "below_conduction_band_eV": 0.03, "kind": "shallow donor"}]}, "structure": {"cell": {"a": 5.929, "b": 10.632, "c": 8.256}, "sites": [["Ca", "4e", 0, 0.25, 0.6395], ["Mg", "4c", 0.25, 0.25, 0.25], ["B", "8h", 0, 0.0829, 0.1716], ["B", "8h", 0, 0.1374, 0.3763], ["B", "8h", 0, 0.1654, 0.973], ["B", "16j", 0.158, 0.0599, 0.8392], ["B", "16j", 0.2482, 0.0772, 0.0455]], "relaxed_in": "r²SCAN", "starting_structure": "a calculated one from the Alexandria database"}, "ground_state": {"method": "r²SCAN", "program": "our DFT code", "energy_above_hull_meV_per_atom": 22, "magnetic_order": "none"}, "notes_on_the_results": {"notes": ["VASP then ran DD-RSH-CAM on two of the defect's structures and on the perfect cell, with the atoms held. Those are the states that were stable in r²SCAN or might become so, and the hybrid hasn't tested any other charge. The valence-band top is the perfect cell's highest level, moved by r²SCAN's step from its k-point to the true top, and the gap of 1.8 eV is DD-RSH-CAM's by our DFT code. DD-RSH-CAM's share of exact exchange falls from 100% at short range to 12% at long range, which is the inverse of the crystal's electronic permittivity, and is half way between at 0.3 Å.", "As the Fermi level rises through the gap, the defect's charge goes from +1 to 0. (+1/0) is shallow: no deeper state of its electron was found, and a hydrogen-like model with a calculated band mass of 0.34 free-electron masses binds it by roughly 0.032 eV. No negative state was found to be stable in the gap.", "Counting from the valence-band top, the study from r²SCAN's energies, in HSE06's gap of 1.8 eV, has (+1/0) shallow, about 0.032 eV from the conduction-band bottom by a hydrogen-like model.", "At a charge of +1, it has 2 B at 1.38 Å.", "In DD-RSH-CAM some of the charge is in a band at a charge of 0, so that state is left out.", "These further numbers aren't settled. A state at a charge of 0 isn't counted, since some of the charge is in a band. If it is counted, then by DD-RSH-CAM's own states, at +1 and 0, (+1/0) lies 0.34 eV inside the conduction band. The energy of so spread an electron depends on the cell. At its one k-point, the perfect crystal's lowest empty level lies 0.78 eV above the conduction-band bottom, and the electron gains up to 0.21 eV by exchange with itself."]}, "run_times": {"this_property": ["Our DFT code, r²SCAN DFPT permittivity and Born charges with their ground state (32 atoms, 72 k-points, further k-points of its own for the field's response): 28 s on 16 vCPUs (AMD EPYC).", "Our DFT code, RPA@r²SCAN dielectric matrix at one q-point with its ground state (32 atoms, 3 k-points, 1,086 empty bands, 150 eV screening cutoff): 16 s on 16 vCPUs (AMD EPYC).", "Our DFT code, DD-RSH-CAM single point (32 atoms, 75 k-points): 85 s on 16 vCPUs (Intel Xeon).", "Our DFT code, DD-RSH-CAM's screened stand-in single point with band energies (32 atoms, 75 k-points, bands at 5 k-points): 2.2 min on 16 vCPUs (AMD EPYC).", "Our DFT code, r²SCAN single point (32 atoms, 45 k-points): 6 s on 4 vCPUs (AMD EPYC).", "Our DFT code, HSE06 single point with band energies (32 atoms, 75 k-points, bands at 5 k-points): 2.4 min on 16 vCPUs (AMD EPYC).", "Our DFT code, r²SCAN single point with band energies (32 atoms, 75 k-points, bands at 4 k-points): 9 s on 4 vCPUs (AMD EPYC).", "Our DFT code, r²SCAN DFPT Γ-point phonons, permittivity and Born charges with their ground state (32 atoms, 72 k-points, further k-points of its own for the field's response): 73 s on 16 vCPUs (AMD EPYC).", "pydefect, finite-size charge corrections, 13 runs: 2 to 4 s each on 4 vCPUs (AMD EPYC), summing to 40 s.", "Its runs, timed or not, include those on the perfect crystal, and the semilocal search for the defect's structures."]}}